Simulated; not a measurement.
{"formula": "ZrCo2", "space_group": "Fd-3m", "property": "relaxed structure and ground state", "method": {"name": "RPBE", "program": "dft", "in_general": "The crystal is relaxed with density functional theory in a plane-wave PAW code, using RPBE, a GGA functional, with spin. DFT starts from a learned potential's guess (PET-MAD or PET-OMat) where that lies near the starting structure, and from the starting structure too where the guess goes far. A few collinear magnetic orders are tried wherever a moment survives, and the relaxation keeps the starting symmetry unless such an order lowers it. All this is at 0 K, for perfectly ordered crystals, without zero-point energy, spin–orbit coupling, a Hubbard U or long-range dispersion forces."}, "caution": "Some of these results are doubtful; see the notes after them.", "values": {"volume_Å3_per_atom": 14.12, "density_g_per_cm3": 8.2, "formation_energy_eV_per_atom": -0.298, "band_gap_eV": 0.0, "magnetic_order": "ferromagnetic", "net_spin_moment_μB_per_formula_unit": 1.15, "largest_atomic_spin_moment_μB": 0.77}, "structure": {"origin_choice": 2, "cell": {"a": 6.972}, "sites": [["Zr", "8a", 0.125, 0.125, 0.125], ["Co", "16d", 0.5, 0.5, 0.5]], "relaxed_in": "RPBE", "starting_structure": "a measured one from the Crystallography Open Database", "before_relaxation": {"space_group": "Fd-3m", "origin_choice": 2, "cell": {"a": 6.933}, "sites": [["Zr", "8a", 0.125, 0.125, 0.125], ["Co", "16d", 0.5, 0.5, 0.5]]}}, "measured": ["Measured at an unlisted temperature: a = 6.933 Å (Journal of Alloys and Compounds 356, 69, 2003; COD 1532069). The relaxed volume is 1.7% larger."], "notes_on_the_results": {"notes": ["Relaxed ZrCo₂: space group Fd-3m, 6 atoms in the primitive cell, 14.12 Å³ per atom, 8.20 g/cm³", "Neighbours: Zr has 12 Co at 2.89 Å and 4 Zr at 3.02 Å. Co has 6 Co at 2.46 Å and 6 Zr at 2.89 Å [icosahedron].", "Formation energy: −0.298 eV per atom, from hcp Zr (space group P6_3/mmc) and ferromagnetic hcp Co (space group P6_3/mmc).", "Magnetism: ferromagnetic, with a net moment of 1.15 μB per formula unit (μ₀M = 0.316 T). The moments within atomic spheres, whose radii are about 0.4 of each atom's shortest bond and so grow with it, are Zr −0.20, Co 0.77 μB. DFT often gives a metal weak moments that the real one lacks, so these may not be real.", "This is the lowest state found from seven collinear starts. On the structure relaxed from parallel spins, rougher runs with fewer k-points give the states these energies in meV per Co, by the share of Co–Co pairs that are opposed: parallel, 0; no moments, +7.3; 1/4 at 2.46 Å and half at 4.27 Å (0.2 μB on only 3/4 of the Co), +9.4; none at 2.46 Å and half at 4.27 Å (0.2 μB on only 3/4 of the Co), +9.4. With each relaxed and with the full k-points, the best other state lies 7.6 meV per Co higher.", "Band gap (RPBE): none, so it is a metal. The density of states at the Fermi level, averaged over about 0.1 eV, is 1.31 per eV per atom. Its spin polarisation is 49%, in favour of the minority spin."]}, "run_times": {"this_calculation": ["RPBE single point, 8 runs: from 4 s (6 atoms, 5×5×5 k-mesh, spin-polarised) to 52 s (12 atoms, 216 k-points, spin-polarised, light settings) on 4 vCPUs, summing to 94 s.", "RPBE single point (12 atoms, 256 k-points, spin-polarised, light settings): 17 s on 16 vCPUs (AMD EPYC).", "RPBE relaxation, 2 runs (6 atoms): 4 s (432 k-points, 5 steps) and 10 s (8×8×8 k-mesh, spin-polarised, 6 steps) on 4 vCPUs (AMD EPYC).", "RPBE single point, 3 runs (spin-polarised, light settings): from 26 s (12 atoms, 256 k-points) to 45 s (6 atoms, 7×7×7 k-mesh) on 4 vCPUs, summing to 1.7 min.", "RPBE single point (6 atoms, 7×7×7 k-mesh, spin-polarised, light settings): 25 s on 16 vCPUs (AMD EPYC).", "RPBE single point with band energies (6 atoms, 1,024 k-points, bands at 96 k-points, spin-polarised): 9 s on 4 vCPUs (AMD EPYC).", "Together these used 26 vCPU-minutes."]}}